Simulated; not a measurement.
{"formula": "NaBiTe2", "space_group": "R-3m", "property": "Bader charges", "method": {"name": "r²SCAN+rVV10, with Bader's analysis of the density", "program": "our DFT code", "known_error": "In our tests on over 100 crystals, our DFT code's and VASP's mean charges of an element differed by 0.01 e in the median, and by about 0.3 e at most, in perchlorates, where our DFT code's match a calculation with all the electrons."}, "notes": ["A Bader charge is not an oxidation state: in a salt it's usually smaller, and in an alloy it also counts how the atoms share the space.", "Our own script averages the atoms' charges, and gives any maximum of the density on a bond between two like atoms of a non-metal or metalloid to those atoms.", "The values leave out spin–orbit coupling.", "The remaining notes are on the crystal's structure and ground state.", "Without spin–orbit coupling, the gap in r²SCAN+rVV10 of a compound of Pb, Bi or Po can be far wider than the real one, as it is in PbTe and Bi₂Te₃.", "With spin–orbit coupling a gap in r²SCAN+rVV10 is usually too narrow, so it needn't be nearer the real one than the gap without."], "values": {"mean_charges_e": {"Na": 0.85, "Bi": 0.89, "Te": -0.87}, "mean_basin_volumes_Å3": {"Na": 10.3, "Bi": 26.2, "Te": 46.3}}, "structure": {"cell": {"a": 4.455, "c": 22.524}, "sites": [["Na", "3a", 0, 0, 0], ["Bi", "3b", 0, 0, 0.5], ["Te", "6c", 0, 0, 0.2468]], "relaxed_in": "r²SCAN+rVV10", "starting_structure": "a calculated one from the Materials Project"}, "ground_state": {"method": "r²SCAN+rVV10", "program": "our DFT code", "energy_above_hull_meV_per_atom": 0, "magnetic_order": "none"}, "run_times": {"this_property": ["Our DFT code, r²SCAN+rVV10 single point with Bader charges (4 atoms, 338 k-points): 19 s on 4 vCPUs (Intel Xeon)."]}}